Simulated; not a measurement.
{"material": "amorphous SiO₂/largely crystalline HfO₂ with an oxide layer of 50% Ge and 50% Lu", "family": "dipole layers between amorphous silica and largely crystalline hafnia", "design": {"dopant": "Ge", "codopant": "Lu", "share": 50}, "added_cations_1e14_per_cm2": {"Ge": 3.63, "Lu": 3.63}, "method": "Learned potentials made this structure. NEP89 quenched the two films, and PET-MAD relaxed them, and then, with every mass set to 25 u, melted the middle of the stack at 5000 K, held it at 3200 K for 4.5 ps, cooled it to 1400 K in 9 ps and then to 100 K, and relaxed it. r²SCAN at 500 eV (PAW, Γ point, dipole correction) then relaxed it for up to 12 steps, towards 0.12 eV/Å. Atoms tagged 0 stayed where the potentials put them, and those tagged 2 moved as one body. The undoped stacks' and crystalline oxides' values were calculated beforehand in the DFT code, with the same PAW files. A threshold shift is the vacuum step of a blank, which is the same stack with a layer of HfO₂, less this stack's.", "check_against_measurements": "This method missed its check: for six elements, differences between mean shifts were 0.32 V off, where 0.25 was allowed and predicting no change gives 0.44. That supports a large change's direction, and not its size. The other quantities are unchecked. No measured shift was compared for Ge. No measured shift was compared for Lu.", "limits": "There is no silicon channel, gate metal or fixed charge, and the layer was put at the interface by hand. The potentials have no explicit long-range electrostatics. PET-MAD's energies favour large dipoles more than r²SCAN's do, so it probably exaggerates differences between layers. The slab's free faces can set its gap. The melt's height is fixed by an assumed volume for each oxide, which the added thickness mostly repeats.", "note": "This is one small glass. Its step scatters from glass to glass by 0.6 to 1.2 V, depending on the layer, so only the mean of many is a prediction. A state's shares are as the DFT code divides it among the atoms, and another division would give other shares.", "zero_of_the_shifts": "The blank only adds HfO₂ to HfO₂, which should shift nothing, yet its vacuum step lies 0.26 ± 0.05 V from that of the stack with no layer, for an unknown cause. So the zero of these shifts is unsure by about that much, and those from the blank were mostly more negative than the measured ones. This layer's mean shift is negative from the blank and positive from the stack with no layer, so the calculation doesn't show which way it moves a threshold.", "threshold_shift_of_all_cells_V": {"mean": -0.124, "standard_error": 0.075, "cells": 124, "mean_from_the_stack_with_no_layer": 0.142}, "r2SCAN": {"vacuum_step_hafnia_less_silica_eV": -1.547, "slab_gap_eV": 4.26, "highest_filled_state_shares": {"O": 0.9, "Si": 0.01, "Hf": 0.02, "Lu": 0.07, "Ge": 0.0}, "lowest_empty_state_shares": {"O": 0.42, "Si": 0.0, "Hf": 0.56, "Lu": 0.01, "Ge": 0.02}, "threshold_shift_V": 0.53, "largest_force_left_eV_per_angstrom": 0.112, "dopants": {"Ge": {"effective_coordination_number": 4.29, "oxygen_bond_angstrom": 1.786, "share_of_its_oxygens_on_Si": 0.44, "share_of_its_oxygens_on_Hf": 0.56}, "Lu": {"effective_coordination_number": 5.24, "oxygen_bond_angstrom": 2.218, "share_of_its_oxygens_on_Si": 0.05, "share_of_its_oxygens_on_Hf": 0.84}}, "Si_O_Si_bridges": 42, "oxygens_on_one_Si": 12, "O_O_bonds": 0}, "structure_from_the_learned_potentials": {"cell_angstrom": [10.5, 10.5, 29.0], "elements": "O Si O O O Si Si Si Si O O Si O O O O Si O O O O O O Si O Si O O O O O Si O O O O Si O O Si O O Si O Si Si O O O Si Si Si Si O Si Si O Si O O O Si Si O O O O O O O O O O Hf O O O Hf Hf Hf O O O Hf O O O O Hf Hf Hf Hf O Hf Hf O O O O O Hf Hf O O O Hf Hf Hf O O O O O O O Hf O O O O O O O Hf O O Hf Hf Hf O O Hf O O O O Hf O O O O O O Hf Lu O Ge O O Ge O O O Lu O O O O O Ge Lu O Ge O Lu O", "tags": "1001110111111100000110001101011101111010101110000101000111010000011100012222111221212111111121221122212122212222111211122112121221112211221122121111111111111111111111", "positions_angstrom": [[7.99, 9.617, 12.056], [4.524, 10.298, 5.857], [1.972, 4.996, 6.403], [6.264, 0.771, 10.8], [4.122, 7.415, 11.508], [3.819, 3.435, 11.854], [3.104, 3.962, 6.973], [0.909, 4.04, 11.791], [7.456, 8.157, 12.542], [0.235, 8.328, 10.791], [9.033, 4.283, 13.354], [0.297, 0.136, 14.587], [4.102, 1.849, 11.881], [10.3, 3.763, 10.606], [4.598, 0.019, 7.495], [3.506, 0.895, 5.193], [0.924, 6.164, 6.868], [7.426, 4.479, 6.25], [9.435, 8.549, 8.567], [2.254, 9.09, 12.148], [9.301, 6.296, 10.139], [1.912, 10.171, 6.798], [0.801, 6.593, 8.437], [9.848, 1.529, 6.201], [6.57, 8.418, 13.875], [7.942, 3.377, 12.492], [3.828, 8.836, 5.632], [0.408, 7.74, 13.461], [4.62, 3.964, 6.306], [2.389, 3.797, 11.215], [5.089, 6.311, 9.402], [10.254, 7.438, 9.474], [3.237, 8.404, 8.151], [4.044, 3.865, 13.439], [6.692, 7.472, 11.289], [3.713, 0.18, 9.938], [4.714, 0.538, 11.2], [7.57, 10.186, 7.45], [0.894, 3.326, 13.218], [2.565, 8.672, 6.677], [1.83, 10.468, 15.108], [9.697, 3.078, 6.607], [7.832, 0.506, 11.188], [4.704, 9.84, 12.288], [5.335, 7.498, 10.427], [2.15, 1.126, 6.076], [9.974, 0.565, 7.514], [9.91, 5.659, 6.484], [6.497, 2.114, 6.837], [4.764, 4.749, 9.267], [7.138, 0.727, 6.266], [0.676, 8.867, 12.286], [8.919, 4.444, 6.956], [8.658, 4.427, 8.574], [4.135, 9.626, 8.779], [9.029, 4.679, 10.106], [5.356, 8.838, 9.519], [3.702, 8.592, 12.53], [6.092, 4.233, 8.452], [4.815, 1.272, 14.795], [2.488, 2.455, 6.972], [8.942, 10.105, 8.332], [6.124, 3.7, 6.909], [1.508, 7.546, 6.194], [8.492, 1.073, 5.421], [8.308, 1.835, 12.026], [8.665, 0.286, 9.802], [7.802, 4.265, 11.11], [3.309, 4.565, 8.438], [6.03, 0.002, 5.321], [0.724, 1.404, 5.344], [4.808, 4.098, 10.75], [3.52, 2.768, 21.989], [5.27, 3.885, 22.27], [0.023, 5.295, 21.788], [5.263, 5.256, 23.739], [0.098, 4.228, 18.221], [7.026, 0.355, 19.658], [6.986, 5.544, 19.702], [7.023, 1.302, 23.38], [7.02, 0.045, 21.798], [8.79, 1.371, 19.831], [1.769, 0.006, 23.752], [5.298, 2.812, 18.332], [7.017, 8.019, 21.98], [5.172, 9.401, 20.051], [1.821, 1.442, 19.802], [3.791, 8.087, 14.074], [0.009, 0.296, 19.619], [1.666, 2.916, 18.245], [0.018, 5.415, 19.754], [0.112, 7.685, 15.613], [3.508, 5.296, 21.788], [8.595, 8.205, 18.366], [8.774, 3.884, 22.273], [8.767, 5.258, 23.74], [3.52, 4.066, 18.169], [5.255, 6.716, 19.999], [8.775, 0.006, 23.75], [5.27, 0.006, 23.753], [5.268, 9.136, 22.28], [3.58, 5.521, 19.633], [3.517, 0.044, 21.796], [0.142, 10.251, 12.954], [0.022, 2.769, 21.991], [3.514, 6.547, 23.374], [1.77, 3.886, 22.276], [0.025, 3.512, 15.033], [0.022, 0.046, 21.792], [0.016, 8.02, 21.983], [5.274, 2.449, 23.799], [1.762, 7.699, 23.803], [8.738, 4.208, 20.13], [1.69, 6.737, 19.431], [5.273, 4.148, 20.06], [3.521, 1.299, 23.38], [6.909, 4.305, 18.103], [8.75, 9.396, 20.12], [3.26, 9.267, 18.165], [1.773, 2.448, 23.807], [5.268, 7.696, 23.802], [10.499, 5.727, 14.83], [5.196, 1.457, 19.884], [7.015, 6.549, 23.369], [0.057, 9.074, 18.286], [7.013, 5.295, 21.784], [3.488, 0.286, 19.659], [8.768, 9.137, 22.276], [0.022, 1.298, 23.38], [8.898, 6.682, 19.623], [0.116, 1.592, 17.992], [5.226, 8.118, 18.388], [7.024, 2.77, 21.986], [8.764, 7.699, 23.8], [3.633, 1.458, 17.802], [9.008, 7.101, 16.654], [1.766, 9.137, 22.277], [3.516, 8.02, 21.989], [5.525, 6.19, 15.41], [8.814, 3.826, 16.17], [1.767, 5.257, 23.75], [8.771, 2.449, 23.806], [6.988, 9.407, 18.221], [0.016, 6.551, 23.373], [8.776, 2.876, 18.18], [1.763, 3.659, 16.213], [5.326, 7.848, 14.935], [6.665, 3.276, 13.497], [1.812, 4.205, 20.11], [9.953, 6.051, 13.171], [6.889, 6.886, 18.051], [5.072, 8.855, 16.337], [8.491, 7.006, 13.043], [3.651, 0.086, 16.036], [1.762, 9.376, 20.113], [1.634, 7.542, 16.836], [0.688, 5.653, 12.014], [5.2, 3.658, 16.058], [6.915, 1.673, 18.04], [1.717, 8.292, 18.498], [7.442, 5.438, 16.33], [10.191, 1.583, 14.918], [5.212, 2.888, 14.429], [9.928, 9.499, 15.383], [3.575, 5.088, 16.259], [3.962, 6.537, 17.852]]}, "structure_after_r2SCAN": {"cell_angstrom": [10.5, 10.5, 29.0], "elements": "O Si O O O Si Si Si Si O O Si O O O O Si O O O O O O Si O Si O O O O O Si O O O O Si O O Si O O Si O Si Si O O O Si Si Si Si O Si Si O Si O O O Si Si O O O O O O O O O O Hf O O O Hf Hf Hf O O O Hf O O O O Hf Hf Hf Hf O Hf Hf O O O O O Hf Hf O O O Hf Hf Hf O O O O O O O Hf O O O O O O O Hf O O Hf Hf Hf O O Hf O O O O Hf O O O O O O Hf Lu O Ge O O Ge O O O Lu O O O O O Ge Lu O Ge O Lu O", "tags": "1001110111111100000110001101011101111010101110000101000111010000011100012222111221212111111121221122212122212222111211122112121221112211221122121111111111111111111111", "positions_angstrom": [[7.94, 9.626, 11.988], [4.524, 10.298, 5.857], [1.972, 4.996, 6.403], [6.276, 0.804, 10.695], [4.101, 7.474, 11.374], [3.78, 3.471, 11.75], [3.104, 3.962, 6.973], [0.897, 3.996, 11.664], [7.453, 8.154, 12.455], [0.276, 8.327, 10.691], [9.017, 4.323, 13.198], [0.121, 0.161, 14.377], [4.172, 1.913, 11.792], [10.245, 3.739, 10.538], [4.598, 0.019, 7.495], [3.506, 0.895, 5.193], [0.924, 6.164, 6.868], [7.426, 4.479, 6.25], [9.435, 8.549, 8.567], [2.256, 9.242, 11.978], [9.292, 6.301, 10.142], [1.912, 10.171, 6.798], [0.801, 6.593, 8.437], [9.848, 1.529, 6.201], [6.548, 8.37, 13.779], [7.894, 3.394, 12.41], [3.828, 8.836, 5.632], [0.472, 7.774, 13.28], [4.62, 3.964, 6.306], [2.352, 3.699, 11.057], [5.108, 6.363, 9.277], [10.247, 7.425, 9.438], [3.237, 8.404, 8.151], [3.955, 3.905, 13.336], [6.7, 7.431, 11.217], [3.703, 0.198, 9.909], [4.74, 0.577, 11.128], [7.57, 10.186, 7.45], [0.867, 3.284, 13.083], [2.565, 8.672, 6.677], [1.642, 10.462, 14.927], [9.697, 3.078, 6.607], [7.823, 0.522, 11.138], [4.731, 9.878, 12.214], [5.357, 7.516, 10.339], [2.15, 1.126, 6.076], [9.974, 0.565, 7.514], [9.91, 5.659, 6.484], [6.497, 2.114, 6.837], [4.767, 4.799, 9.226], [7.138, 0.727, 6.266], [0.694, 8.937, 12.137], [8.919, 4.444, 6.956], [8.658, 4.427, 8.574], [4.135, 9.626, 8.779], [8.992, 4.689, 10.091], [5.401, 8.88, 9.476], [3.671, 8.666, 12.368], [6.092, 4.233, 8.452], [4.702, 1.26, 14.577], [2.488, 2.455, 6.972], [8.942, 10.105, 8.332], [6.124, 3.7, 6.909], [1.508, 7.546, 6.194], [8.492, 1.073, 5.421], [8.272, 1.85, 11.986], [8.696, 0.3, 9.788], [7.73, 4.272, 11.033], [3.309, 4.565, 8.438], [6.03, 0.002, 5.321], [0.724, 1.404, 5.344], [4.779, 4.238, 10.74], [3.369, 2.837, 21.665], [5.119, 3.954, 21.946], [-0.128, 5.364, 21.464], [5.112, 5.325, 23.415], [-0.027, 4.298, 17.898], [6.876, 0.414, 19.341], [6.854, 5.61, 19.385], [6.872, 1.371, 23.056], [6.87, 0.114, 21.474], [8.644, 1.421, 19.534], [1.618, 0.074, 23.428], [5.164, 2.878, 18.024], [6.867, 8.088, 21.657], [5.028, 9.47, 19.752], [1.676, 1.49, 19.518], [3.682, 8.135, 13.903], [-0.143, 0.35, 19.304], [1.536, 2.962, 17.98], [-0.121, 5.478, 19.432], [0.014, 7.734, 15.377], [3.358, 5.365, 21.465], [8.447, 8.263, 18.044], [8.623, 3.952, 21.949], [8.616, 5.327, 23.416], [3.368, 4.113, 17.889], [5.119, 6.777, 19.71], [8.625, 0.075, 23.426], [5.12, 0.075, 23.429], [5.117, 9.205, 21.956], [3.443, 5.576, 19.323], [3.366, 0.113, 21.472], [0.067, 10.301, 12.738], [-0.128, 2.838, 21.667], [3.363, 6.616, 23.05], [1.62, 3.955, 21.953], [-0.074, 3.516, 14.848], [-0.129, 0.115, 21.468], [-0.134, 8.089, 21.66], [5.123, 2.518, 23.476], [1.612, 7.768, 23.48], [8.601, 4.266, 19.811], [1.557, 6.794, 19.148], [5.142, 4.213, 19.742], [3.371, 1.368, 23.056], [6.787, 4.368, 17.796], [8.612, 9.448, 19.795], [3.129, 9.318, 17.878], [1.622, 2.517, 23.483], [5.117, 7.765, 23.478], [10.534, 5.748, 14.652], [5.052, 1.521, 19.58], [6.864, 6.618, 23.045], [-0.081, 9.119, 17.954], [6.862, 5.364, 21.46], [3.352, 0.356, 19.355], [8.618, 9.206, 21.952], [-0.128, 1.366, 23.056], [8.762, 6.739, 19.296], [-0.026, 1.648, 17.697], [5.093, 8.164, 18.117], [6.874, 2.838, 21.662], [8.613, 7.767, 23.477], [3.483, 1.506, 17.515], [8.9, 7.114, 16.371], [1.615, 9.206, 21.953], [3.365, 8.088, 21.666], [5.367, 6.171, 15.146], [8.684, 3.866, 15.903], [1.616, 5.326, 23.426], [8.621, 2.518, 23.483], [6.842, 9.463, 17.923], [-0.135, 6.619, 23.05], [8.633, 2.934, 17.902], [1.67, 3.638, 15.965], [5.214, 7.846, 14.734], [6.615, 3.333, 13.42], [1.658, 4.259, 19.804], [10.004, 6.084, 12.998], [6.751, 6.948, 17.737], [4.971, 8.88, 16.101], [8.541, 7.054, 12.97], [3.497, 0.076, 15.803], [1.606, 9.431, 19.799], [1.537, 7.58, 16.578], [0.752, 5.621, 11.884], [5.067, 3.642, 15.875], [6.776, 1.73, 17.736], [1.583, 8.349, 18.215], [7.338, 5.489, 16.019], [10.015, 1.602, 14.711], [5.13, 2.877, 14.266], [9.718, 9.502, 15.085], [3.436, 5.106, 15.958], [3.837, 6.576, 17.554]]}, "run_times": ["melt and quench of 2 cells with the learned potential PET-MAD, 64 runs (166 atoms): 2,081 to 5,269 s each on 4 vCPUs (AMD EPYC, Intel Xeon).", "r²SCAN relaxation, 128 runs (166 atoms): 111 to 739 s each on 16 vCPUs (AMD EPYC, Intel Xeon).", "HSE06 single point, 4 runs (166 atoms): 415 to 2,049 s each on 16 vCPUs (AMD EPYC, Intel Xeon)."]}